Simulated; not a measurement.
{"formula": "MgCu3Ga3", "space_group": "R-3", "property": "electric field gradients and quadrupole couplings", "method": {"name": "r²SCAN", "program": "dft", "known_error": "In our tests on 74 crystals, 83 quadrupole couplings of various elements lay typically 10% from the measured ones, and within 25% four times in five, though small ones can be far off."}, "notes": ["The gradients are for atoms at rest. Vzz is the tensor's principal value of largest size. A coupling is the size of eQVzz/h, for the isotope's tabulated quadrupole moment Q (Stone, IAEA, INDC(NDS)-0833, 2021)."], "caution": "Some of these results are doubtful; see the notes after them.", "values": {"sites": {"Mg": {"Vzz_1e21_V_per_m2": 2.61, "asymmetry": 0.0, "isotope": "25Mg", "quadrupole_coupling_size_MHz": 12.6, "highest_NQR_line_MHz": 3.77}, "Cu": {"Vzz_1e21_V_per_m2": 2.7, "asymmetry": 0.43, "Vzz_axis": "at 83° to its shortest bond (to Ga)", "isotope": "63Cu", "quadrupole_coupling_size_MHz": 14.4, "highest_NQR_line_MHz": 7.41}, "Ga": {"Vzz_1e21_V_per_m2": -9.12, "asymmetry": 0.53, "isotope": "69Ga", "quadrupole_coupling_size_MHz": 37.7, "highest_NQR_line_MHz": 19.7}}}, "structure": {"cell": {"a": 7.231, "c": 14.48}, "sites": [["Mg", "6c", 0, 0, 0.1709], ["Cu", "18f", 0.0022, 0.3026, 0.5462], ["Ga", "18f", 0.0019, 0.6627, 0.2883]], "relaxed_in": "r²SCAN", "starting_structure": "a calculated one from the Alexandria database"}, "ground_state": {"method": "r²SCAN", "program": "dft", "energy_above_hull_meV_per_atom": 49, "magnetic_order": "none"}, "notes_on_the_results": {"notes": ["At Cu, a coarser mesh of k-points changes the gradient by 7%.", "By Löwdin's projections, Cu's d orbitals hold 9.75 electrons, and dxy + dx²−y² − (dxz + dyz)/2 − dz² is −0.06, with z along the axis of Vzz. These counts move charge from anions to cations, so they compare only between sites with like neighbours, and to about 0.03 electron. A positive imbalance makes Vzz more positive, but uneven p orbitals, which aren't counted, often outweigh it.", "At Mg and Ga, a coarser mesh of k-points may change the gradient by up to a quarter, or by 0.04 × 10²¹ V/m² where it is small."]}, "run_times": {"this_property": ["r²SCAN single point with electric field gradients, 2 runs (14 atoms): 11 s (500 k-points) and 20 s (10×10×10 k-mesh) on 16 vCPUs (AMD EPYC).", "r²SCAN single point (14 atoms, 500 k-points): 21 s on 16 vCPUs (AMD EPYC).", "Together these used 14 vCPU-minutes."]}}